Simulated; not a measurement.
{"material": "amorphous SiO₂/largely crystalline HfO₂ with an oxide layer of 50% Ba and 50% Bi", "family": "dipole layers between amorphous silica and largely crystalline hafnia", "design": {"dopant": "Ba", "codopant": "Bi", "share": 50}, "added_cations_1e14_per_cm2": {"Ba": 3.63, "Bi": 3.63}, "method": "Learned potentials made this structure. NEP89 quenched the two films, and PET-MAD relaxed them, and then, with every mass set to 25 u, melted the middle of the stack at 5000 K, held it at 3200 K for 4.5 ps, cooled it to 1400 K in 9 ps and then to 100 K, and relaxed it. r²SCAN at 500 eV (PAW, Γ point, dipole correction) then relaxed it for up to 12 steps, towards 0.12 eV/Å. Atoms tagged 0 stayed where the potentials put them, and those tagged 2 moved as one body. The undoped stacks' and crystalline oxides' values were calculated beforehand in the DFT code, with the same PAW files. A threshold shift is the vacuum step of a blank, which is the same stack with a layer of HfO₂, less this stack's.", "check_against_measurements": "This method missed its check: for six elements, differences between mean shifts were 0.32 V off, where 0.25 was allowed and predicting no change gives 0.44. That supports a large change's direction, and not its size. The other quantities are unchecked. No measured shift was compared for Ba. No measured shift was compared for Bi.", "limits": "There is no silicon channel, gate metal or fixed charge, and the layer was put at the interface by hand. The potentials have no explicit long-range electrostatics. PET-MAD's energies favour large dipoles more than r²SCAN's do, so it probably exaggerates differences between layers. The slab's free faces can set its gap. The melt's height is fixed by an assumed volume for each oxide, which the added thickness mostly repeats.", "note": "This is one small glass. Its step scatters from glass to glass by 0.6 to 1.2 V, depending on the layer, so only the mean of many is a prediction. A state's shares are as the DFT code divides it among the atoms, and another division would give other shares.", "zero_of_the_shifts": "The blank only adds HfO₂ to HfO₂, which should shift nothing, yet its vacuum step lies 0.26 ± 0.05 V from that of the stack with no layer, for an unknown cause. So the zero of these shifts is unsure by about that much, and those from the blank were mostly more negative than the measured ones.", "threshold_shift_of_all_cells_V": {"mean": -1.156, "standard_error": 0.077, "cells": 127, "mean_from_the_stack_with_no_layer": -0.893}, "r2SCAN": {"vacuum_step_hafnia_less_silica_eV": -0.491, "slab_gap_eV": 3.896, "highest_filled_state_shares": {"O": 0.88, "Si": 0.01, "Hf": 0.04, "Bi": 0.07, "Ba": 0.0}, "lowest_empty_state_shares": {"O": 0.48, "Si": 0.03, "Hf": 0.05, "Bi": 0.42, "Ba": 0.03}, "threshold_shift_V": -0.599, "largest_force_left_eV_per_angstrom": 0.098, "dopants": {"Ba": {"effective_coordination_number": 5.6, "oxygen_bond_angstrom": 2.763, "share_of_its_oxygens_on_Si": 0.61, "share_of_its_oxygens_on_Hf": 0.48}, "Bi": {"effective_coordination_number": 3.41, "oxygen_bond_angstrom": 2.159, "share_of_its_oxygens_on_Si": 0.5, "share_of_its_oxygens_on_Hf": 0.57}}, "Si_O_Si_bridges": 42, "oxygens_on_one_Si": 12, "O_O_bonds": 0}, "structure_from_the_learned_potentials": {"cell_angstrom": [10.5, 10.5, 30.0], "elements": "O O O Si O O Si Si O O O O O O Si O O Si Si O O O Si O O Si Si Si Si O O O Si Si O O O O O O O O O Si O Si O O O O O O Si Si Si O Si O Si O Si O O Si O Si Si O O O O O O O Hf Hf O O O Hf O O O Hf O Hf Hf O O O O Hf O Hf O O Hf O Hf O Hf O O Hf O Hf O O O O O O Hf O O O O Hf Hf Hf O O O O O Hf O Hf O O O Hf Hf Hf O O Hf O Hf O O O O O O Bi O Ba O Ba Ba O Bi Ba O O O Bi O O Bi O", "tags": "010101000100110001111001111100000010100001110011001100111000000011110011212111122111122221111111211112222122122221112211222111121211211221221121111111111111111111", "positions_angstrom": [[1.491, 1.993, 8.958], [2.165, 4.103, 10.461], [9.067, 2.102, 5.453], [4.683, 3.242, 13.546], [9.126, 8.83, 7.61], [9.91, 0.479, 13.41], [10.117, 4.784, 8.334], [3.852, 3.66, 6.622], [1.049, 8.034, 7.677], [5.744, 8.404, 9.782], [8.272, 7.332, 5.61], [5.706, 0.946, 8.18], [6.62, 1.734, 10.279], [0.21, 10.201, 9.004], [5.2, 6.271, 7.236], [8.322, 10.027, 5.415], [3.523, 3.583, 8.182], [0.857, 0.828, 9.932], [10.127, 1.84, 12.529], [9.734, 6.4, 12.167], [7.253, 8.803, 12.033], [2.605, 4.09, 5.709], [10.39, 8.672, 8.613], [2.018, 0.109, 10.804], [8.012, 7.17, 10.196], [5.131, 1.487, 11.024], [7.197, 8.593, 10.432], [9.532, 6.615, 10.63], [1.323, 4.971, 6.084], [8.034, 4.657, 5.806], [4.728, 7.453, 6.23], [4.507, 6.543, 8.684], [7.152, 0.854, 8.931], [3.943, 8.838, 6.526], [3.313, 8.265, 10.598], [4.949, 4.838, 6.532], [9.827, 5.105, 9.905], [9.481, 3.463, 7.63], [6.614, 1.457, 5.734], [8.233, 0.871, 7.712], [0.058, 4.29, 5.344], [7.661, 9.978, 9.7], [10.23, 1.459, 10.922], [4.267, 8.037, 9.302], [1.112, 4.947, 7.712], [1.286, 8.006, 6.064], [10.444, 7.782, 9.954], [3.936, 2.216, 10.25], [4.82, 10.1, 6.099], [6.773, 6.34, 7.497], [8.954, 2.854, 12.937], [4.474, 4.531, 12.563], [9.26, 3.594, 6.013], [5.319, 1.043, 6.589], [2.745, 2.984, 9.458], [5.812, 3.426, 14.676], [3.189, 9.693, 11.455], [9.29, 6.03, 7.695], [9.034, 8.709, 5.986], [0.013, 8.662, 5.336], [8.076, 6.075, 6.613], [2.578, 8.879, 5.676], [1.52, 6.485, 5.587], [8.101, 0.973, 6.089], [0.737, 3.272, 15.411], [1.655, 3.33, 14.104], [7.268, 8.042, 13.491], [9.274, 10.335, 16.307], [3.565, 8.89, 8.105], [4.25, 2.17, 6.193], [4.638, 10.452, 11.236], [5.297, 2.098, 12.524], [6.914, 5.375, 23.957], [0.64, 2.394, 18.858], [4.202, 5.612, 24.057], [2.632, 1.313, 18.998], [1.749, 4.881, 13.59], [3.376, 9.482, 21.947], [5.833, 2.512, 17.682], [4.318, 1.71, 24.097], [8.226, 0.261, 24.099], [7.935, 6.947, 19.577], [8.805, 3.766, 20.123], [8.675, 8.924, 20.068], [2.478, 6.6, 21.061], [6.983, 7.303, 23.271], [1.42, 3.568, 22.488], [5.28, 7.325, 24.49], [10.5, 3.493, 24.076], [1.832, 0.609, 20.6], [7.891, 1.673, 18.854], [1.488, 7.181, 19.258], [0.252, 5.462, 19.042], [3.961, 5.262, 20.248], [8.342, 1.334, 21.714], [5.709, 5.226, 18.235], [9.576, 9.083, 23.892], [2.659, 3.879, 20.886], [7.64, 9.143, 16.098], [8.261, 4.188, 17.183], [9.583, 1.75, 20.033], [8.042, 8.061, 24.664], [8.329, 6.185, 22.126], [9.192, 5.112, 23.651], [5.709, 1.959, 22.664], [6.316, 0.336, 18.483], [2.732, 2.119, 23.015], [4.912, 5.4, 22.242], [3.178, 3.093, 18.114], [2.348, 5.025, 23.494], [2.997, 0.002, 24.256], [8.501, 9.016, 22.182], [6.404, 3.881, 22.509], [2.13, 0.368, 17.356], [10.351, 7.564, 20.581], [6.268, 8.877, 14.479], [10.275, 6.772, 24.137], [4.191, 8.939, 23.726], [7.198, 3.649, 18.742], [6.351, 7.244, 18.361], [4.649, 3.66, 24.571], [5.51, 0.02, 24.217], [8.037, 3.3, 23.555], [5.229, 8.927, 18.194], [6.087, 4.018, 20.538], [9.345, 5.718, 20.383], [7.225, 7.203, 16.558], [9.403, 1.804, 23.434], [6.425, 0.202, 16.44], [0.224, 0.355, 24.044], [4.488, 0.567, 19.431], [0.468, 9.751, 17.112], [6.846, 0.12, 22.591], [4.309, 9.007, 20.155], [0.336, 7.931, 17.747], [2.895, 7.353, 23.952], [1.705, 0.223, 22.523], [5.021, 7.117, 20.041], [1.312, 6.83, 22.745], [5.817, 8.774, 22.323], [0.228, 1.975, 21.877], [0.068, 5.126, 22.033], [0.854, 8.799, 22.86], [6.834, 10.031, 20.404], [7.723, 9.146, 18.224], [1.243, 4.09, 17.703], [2.802, 9.39, 12.969], [8.222, 2.122, 15.501], [9.907, 10.329, 19.415], [7.377, 4.518, 11.896], [9.038, 5.808, 15.281], [8.713, 8.39, 14.337], [0.296, 9.085, 13.445], [3.934, 9.955, 15.289], [3.263, 2.812, 14.294], [7.105, 6.46, 13.441], [1.179, 9.207, 15.315], [2.724, 5.518, 11.876], [1.12, 2.402, 12.887], [2.635, 8.796, 19.227], [4.67, 3.99, 16.769], [2.848, 5.777, 18.565]]}, "structure_after_r2SCAN": {"cell_angstrom": [10.5, 10.5, 30.0], "elements": "O O O Si O O Si Si O O O O O O Si O O Si Si O O O Si O O Si Si Si Si O O O Si Si O O O O O O O O O Si O Si O O O O O O Si Si Si O Si O Si O Si O O Si O Si Si O O O O O O O Hf Hf O O O Hf O O O Hf O Hf Hf O O O O Hf O Hf O O Hf O Hf O Hf O O Hf O Hf O O O O O O Hf O O O O Hf Hf Hf O O O O O Hf O Hf O O O Hf Hf Hf O O Hf O Hf O O O O O O Bi O Ba O Ba Ba O Bi Ba O O O Bi O O Bi O", "tags": "010101000100110001111001111100000010100001110011001100111000000011110011212111122111122221111111211112222122122221112211222111121211211221221121111111111111111111", "positions_angstrom": [[1.491, 1.993, 8.958], [2.1, 4.14, 10.414], [9.067, 2.102, 5.453], [4.686, 3.279, 13.445], [9.126, 8.83, 7.61], [9.864, 0.566, 13.346], [10.117, 4.784, 8.334], [3.852, 3.66, 6.622], [1.049, 8.034, 7.677], [5.786, 8.394, 9.685], [8.272, 7.332, 5.61], [5.706, 0.946, 8.18], [6.635, 1.766, 10.24], [0.215, 10.202, 8.972], [5.2, 6.271, 7.236], [8.322, 10.027, 5.415], [3.523, 3.583, 8.182], [0.865, 0.818, 9.91], [10.152, 1.892, 12.445], [9.927, 6.392, 12.156], [7.191, 8.858, 11.972], [2.605, 4.09, 5.709], [10.39, 8.672, 8.613], [2.019, 0.084, 10.776], [8.049, 7.17, 10.239], [5.133, 1.51, 10.97], [7.208, 8.596, 10.393], [9.575, 6.611, 10.643], [1.323, 4.971, 6.084], [8.034, 4.657, 5.806], [4.728, 7.453, 6.23], [4.507, 6.543, 8.684], [7.152, 0.854, 8.931], [3.943, 8.838, 6.526], [3.36, 8.257, 10.606], [4.949, 4.838, 6.532], [9.816, 5.1, 9.9], [9.481, 3.463, 7.63], [6.614, 1.457, 5.734], [8.233, 0.871, 7.712], [0.058, 4.29, 5.344], [7.678, 9.985, 9.68], [10.213, 1.464, 10.853], [4.28, 8.039, 9.296], [1.112, 4.947, 7.712], [1.286, 8.006, 6.064], [10.457, 7.783, 9.943], [3.926, 2.262, 10.246], [4.82, 10.1, 6.099], [6.773, 6.34, 7.497], [9.056, 2.998, 12.825], [4.342, 4.549, 12.472], [9.26, 3.594, 6.013], [5.319, 1.043, 6.589], [2.722, 3.008, 9.459], [5.867, 3.564, 14.493], [3.219, 9.704, 11.434], [9.29, 6.03, 7.695], [9.034, 8.709, 5.986], [0.013, 8.662, 5.336], [8.076, 6.075, 6.613], [2.578, 8.879, 5.676], [1.52, 6.485, 5.587], [8.101, 0.973, 6.089], [0.821, 2.894, 15.376], [1.704, 3.157, 14.08], [7.266, 8.036, 13.386], [9.353, 10.342, 16.123], [3.565, 8.89, 8.105], [4.25, 2.17, 6.193], [4.654, 10.474, 11.146], [5.349, 2.15, 12.442], [7.072, 5.42, 23.723], [0.76, 2.46, 18.601], [4.36, 5.657, 23.823], [2.755, 1.392, 18.784], [1.685, 4.759, 13.712], [3.534, 9.549, 21.708], [5.964, 2.605, 17.448], [4.477, 1.754, 23.862], [8.384, 0.305, 23.865], [8.118, 6.99, 19.361], [8.943, 3.804, 19.914], [8.838, 8.947, 19.846], [2.644, 6.628, 20.836], [7.142, 7.347, 23.036], [1.578, 3.613, 22.254], [5.439, 7.37, 24.256], [10.658, 3.537, 23.842], [1.939, 0.644, 20.353], [8.032, 1.726, 18.62], [1.675, 7.194, 19.04], [0.472, 5.446, 18.874], [4.14, 5.299, 20.029], [8.502, 1.36, 21.472], [5.876, 5.279, 18.05], [9.735, 9.127, 23.658], [2.831, 3.901, 20.63], [7.716, 9.164, 15.937], [8.46, 4.236, 16.996], [9.727, 1.809, 19.812], [8.201, 8.105, 24.429], [8.487, 6.23, 21.892], [9.35, 5.157, 23.416], [5.868, 2.004, 22.429], [6.448, 0.409, 18.273], [2.891, 2.164, 22.78], [5.071, 5.444, 22.008], [3.269, 3.146, 17.816], [2.506, 5.07, 23.26], [3.155, 0.046, 24.022], [8.66, 9.061, 21.947], [6.562, 3.926, 22.274], [2.223, 0.385, 17.204], [10.527, 7.593, 20.378], [6.261, 8.799, 14.399], [10.434, 6.817, 23.902], [4.35, 8.984, 23.492], [7.348, 3.705, 18.519], [6.508, 7.289, 18.176], [4.808, 3.704, 24.337], [5.668, 0.065, 23.982], [8.195, 3.344, 23.321], [5.374, 8.964, 17.944], [6.209, 4.039, 20.306], [9.527, 5.758, 20.162], [7.361, 7.199, 16.372], [9.562, 1.849, 23.199], [6.543, 0.26, 16.242], [0.383, 0.399, 23.81], [4.609, 0.616, 19.172], [0.509, 9.816, 17.039], [7.004, 0.164, 22.356], [4.464, 9.06, 19.932], [0.422, 7.978, 17.616], [3.054, 7.397, 23.718], [1.864, 0.268, 22.289], [5.191, 7.175, 19.836], [1.47, 6.874, 22.511], [5.975, 8.818, 22.089], [0.376, 2.038, 21.635], [0.225, 5.163, 21.802], [1.012, 8.843, 22.625], [6.972, 10.07, 20.17], [7.848, 9.171, 18.024], [1.333, 4.119, 17.417], [2.864, 9.418, 12.949], [8.348, 2.134, 15.371], [10.034, 10.374, 19.131], [7.287, 4.461, 11.782], [9.168, 5.828, 15.024], [8.734, 8.417, 14.159], [0.324, 9.186, 13.367], [3.974, 9.884, 15.323], [3.332, 2.739, 14.224], [7.178, 6.453, 13.254], [1.195, 9.205, 15.219], [2.503, 5.508, 11.941], [1.196, 2.351, 12.766], [2.802, 8.816, 18.997], [4.782, 4.116, 16.574], [3.059, 5.836, 18.321]]}, "run_times": ["melt and quench of 2 cells with the learned potential PET-MAD, 64 runs (162 atoms): 2,281 to 5,493 s each on 4 vCPUs (AMD EPYC, Intel Xeon).", "r²SCAN relaxation, 128 runs (162 atoms): 98 to 1,058 s each on 16 vCPUs (AMD EPYC, Intel Xeon).", "HSE06 single point, 4 runs (162 atoms): 398 to 1,083 s each on 16 vCPUs (AMD EPYC, Intel Xeon)."]}